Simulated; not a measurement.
{"formula": "ScNi2RuB", "space_group": "P4/mmm", "property": "plasma frequency and Fermi velocity", "method": {"name": "r²SCAN", "program": "The DFT code and BoltzTraP2 26.3.1", "known_error": "In our tests on 28 metals, its plasma frequencies missed the measured ones by 13% in the median and were mostly too high, most of all in the magnets Fe and FeSn, at 1.7 and 2.6 times the measured."}, "notes": ["BoltzTraP2 interpolated the bands from 1950 irreducible k-points. The sums over the Fermi surface are at 300 K, without spin–orbit coupling. The plasma frequency is Drude's, unscreened. All electrons are taken to have one mean free path λ, which isn't calculated. Correlations that make electrons heavier are left out."], "values": {"plasma_frequency_eV": 1.51, "rms_fermi_velocity_1e5_m_per_s": 3.06, "resistivity_times_mean_free_path_1e-16_ohm_m2": 78.4, "lowest_plasma_frequency_eV": 1.34, "highest_plasma_frequency_eV": 1.81, "resistivity_times_mean_free_path_along_best_axis_1e-16_ohm_m2": 61.9, "resistivity_times_mean_free_path_along_worst_axis_1e-16_ohm_m2": 90.4}, "structure": {"cell": {"a": 3.871, "c": 4.078}, "sites": [["Sc", "1a", 0, 0, 0], ["Ni", "2e", 0, 0.5, 0.5], ["Ru", "1c", 0.5, 0.5, 0], ["B", "1d", 0.5, 0.5, 0.5]], "relaxed_in": "r²SCAN", "starting_structure": "a calculated one from the Open Quantum Materials Database"}, "ground_state": {"method": "r²SCAN", "program": "dft", "energy_above_hull_meV_per_atom": 30, "magnetic_order": "none"}, "notes_on_the_results": {"notes": ["The plasma frequency is 1.34 eV in the ab plane and 1.81 along c, with a root mean square of 1.51. On their own k-mesh, these sums have 0.11 states per eV and atom at the Fermi level.", "The resistivity times λ is 90.4 × 10⁻¹⁶ Ω m² in the ab plane and 61.9 along c, with a harmonic mean of 78.4."]}, "run_times": {"this_property": ["r²SCAN single point with band energies, 5 runs (5 atoms, 686 k-points): from 10 s (bands at 120 k-points) to 14 s (bands at 320 k-points) on 4 vCPUs (AMD EPYC), summing to 62 s.", "r²SCAN single point with band energies, 2 runs (5 atoms, 686 k-points): 8 s (bands at 755 k-points) and 10 s (bands at 1,950 k-points) on 16 vCPUs (AMD EPYC).", "BoltzTraP2, band interpolation and Boltzmann transport, 4 runs (5 atoms, 4 bands): from 5 s (120 irreducible k-points) to 44 s (1,950 irreducible k-points) on 4 vCPUs (AMD EPYC), summing to 62 s.", "Together these used 13 vCPU-minutes."]}}